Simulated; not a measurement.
{"formula": "YMg4Ga2", "space_group": "P4_2/mnm", "property": "Bader charges", "method": {"name": "r²SCAN, with Bader's analysis of an all-electron density by linearised augmented plane waves (LAPW), on the structure that was relaxed by PAW", "program": "The DFT code, after a first analysis in the DFT code", "known_error": "LAPW is used since a first analysis by PAW showed a very flat density between the atoms. There a small change of the density can create, remove or multiply the electrons outside the atoms, and the DFT code warns that even a small error or strain can change an atom's charge by over 1 e. We give no figure for LAPW's own error, and these values are for one functional, one volume and one k-mesh, and for its default basis. A larger basis can still change or remove a faint maximum."}, "notes": ["A Bader charge is not an oxidation state: in a salt it's usually smaller, and in an alloy it also counts how the atoms share the space.", "Our own script averages the atoms' charges, and gives any maximum of the density on a bond between two like atoms of a non-metal or metalloid to those atoms.", "Electrons between the atoms, as in an electride, count as an atom's unless the density has a maximum there."], "caution": "The crystal's structure or ground state is in some doubt; see the notes after the results.", "values": {"mean_charges_e": {"Y": 1.6, "Mg": 1.19, "Ga": -3.18}, "mean_basin_volumes_Å3": {"Y": 19.2, "Mg": 9.9, "Ga": 45.8}}, "structure": {"cell": {"a": 8.351, "c": 4.316}, "sites": [["Y", "2a", 0, 0, 0], ["Mg", "8i", 0.1622, 0.597, 0], ["Ga", "4f", 0.3018, 0.3018, 0]], "relaxed_in": "r²SCAN", "starting_structure": "a calculated one from the Alexandria database"}, "ground_state": {"method": "r²SCAN", "program": "dft", "energy_above_hull_meV_per_atom": 46, "magnetic_order": "none"}, "notes_on_the_results": {"notes": ["LAPW finds no maxima of the density that belong to no atom, but a small change of the density could create some.", "A run by PAW on the same build, with a cutoff of 700 eV, has no electrons outside the atoms, and the same charges within 0.02 e.", "The remaining notes are on the crystal's structure and ground state.", "Another structure of this formula, one from Alexandria in space group Cmmm, lies 18 meV per atom below the crystal."]}, "run_times": {"this_property": ["r²SCAN single point with Bader charges (14 atoms, 300 k-points): 51 s on 4 vCPUs (Intel Xeon).", "r²SCAN all-electron LAPW single point with Bader charges (14 atoms, 300 k-points): 2.9 min on 4 vCPUs (Intel Xeon).", "r²SCAN single point with Bader charges (14 atoms, 300 k-points, 700 eV cutoff): 77 s on 4 vCPUs (Intel Xeon).", "Together these used 20 vCPU-minutes."]}}